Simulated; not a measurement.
{"formula": "Sn3TeS8", "space_group": "R-3m", "property": "electronic permittivity and Born charges", "method": {"name": "HSE06 perturbation theory, with the ions held, on the structure from r²SCAN+rVV10", "program": "dft", "known_error": "In our tests of HSE06 on 19 crystals without moments, the electronic permittivity was typically 2% from the measured one, and at worst 35% too low."}, "notes": ["The indices and the reflectance, at normal incidence, hold well below the gap and above the vibrations, and the polarisability is by Clausius and Mossotti's relation. A single permittivity is a mean over directions, and the single index and the reflectance follow from the mean electronic permittivity. The principal indices are listed lowest first, and the birefringence is their spread.", "Tensors have x along a and y in the plane of a and b, and a Born tensor is that of the atom at its site's listed position, with a row for each direction of the field. An element's sites are numbered in the structure's order.", "The structure's stability wasn't tested in HSE06.", "The values leave out spin–orbit coupling.", "The remaining notes are on the crystal's structure and ground state.", "Without spin–orbit coupling, a narrow gap in r²SCAN+rVV10 of a compound of Sb, Te, Hg or Tl can be too wide as well as too narrow."], "caution": "Some of these results are doubtful; see the notes after them.", "structure": {"cell": {"a": 7.395, "c": 18.018}, "sites": [["Sn", "9d", 0.5, 0, 0.5], ["Te", "3b", 0, 0, 0.5], ["S", "6c", 0, 0, 0.2472], ["S", "18h", 0.1612, 0.8388, 0.0838]], "relaxed_in": "r²SCAN+rVV10", "starting_structure": "a calculated one from the Alexandria database"}, "values": {"electronic_permittivity": 7.87, "refractive_index": 2.81, "principal_refractive_indices": [2.227, 3.054, 3.054], "birefringence": 0.827, "reflectance_below_the_gap": 0.225, "electronic_polarisability_Å3_per_formula_unit": 47.3, "electronic_permittivity_tensor": [[9.33, 0, 0], [0, 9.33, 0], [0, 0, 4.96]], "born_charges_e": [{"site": "Sn", "mean": 4.15, "tensor": [[6.57, 0, 0], [0, 4.49, 0.79], [0, 0.21, 1.38]]}, {"site": "Te", "mean": 5.24, "tensor": [[6.74, 0, 0], [0, 6.74, 0], [0, 0, 2.23]]}, {"site": "S1", "mean": -2.04, "tensor": [[-2.68, 0, 0], [0, -2.68, 0], [0, 0, -0.76]]}, {"site": "S2", "mean": -2.27, "tensor": [[-3.5, 0.88, -0.65], [0.88, -2.49, 0.37], [-0.3, 0.18, -0.81]]}]}, "ground_state": {"method": "r²SCAN+rVV10", "program": "dft", "energy_above_hull_meV_per_atom": 34, "magnetic_order": "none"}, "notes_on_the_results": {"notes": ["Where the gap without exact exchange is narrow or closed, as it is here, HSE06's electronic permittivity can be far off.", "The remaining notes are on the crystal's structure and ground state.", "The crystal's relaxation began in space group C2/m with 12 atoms in the primitive cell, and ended within 0.03 Å of the higher symmetry of space group R-3m."]}, "run_times": {"this_property": ["HSE06 single point (12 atoms, 3×3×3 k-mesh): 15 s on 16 vCPUs (AMD EPYC).", "HSE06 DFPT permittivity and Born charges with their ground state (12 atoms, 3×3×3 k-mesh, further k-points of its own for the field's response): 4.1 min on 32 vCPUs (AMD EPYC).", "Together these used 2.3 vCPU-hours."]}}